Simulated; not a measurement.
{"formula": "Ba3CuGa3", "space_group": "C2/m", "property": "electric field gradients and quadrupole couplings", "method": {"name": "r²SCAN", "program": "dft", "known_error": "These runs use the DFT code's usual PAW data, as the ground state did."}, "notes": ["The gradients are for atoms at rest. Vzz is the tensor's principal value of largest size. A coupling is the size of eQVzz/h, for the isotope's tabulated quadrupole moment Q (Stone, IAEA, INDC(NDS)-0833, 2021). A site's number counts its element's sites in the structure's order.", "The gradients are those of the magnetic state, whose order, uneven filling of the orbitals or slight distortion can give a site a gradient or an asymmetry that the structure's symmetry forbids. Where it makes a site's atoms differ, the largest is given. An NQR line leaves out the hyperfine field of that order, which would split it."], "caution": "Some of these results are doubtful; see the notes after them.", "values": {"sites": {"Ba1": {"Vzz_1e21_V_per_m2": 7.01, "asymmetry": 0.26, "isotope": "137Ba", "quadrupole_coupling_size_MHz": 40.0, "highest_NQR_line_MHz": 20.2}, "Ba2": {"Vzz_1e21_V_per_m2": -3.99, "asymmetry": 0.34, "isotope": "137Ba", "quadrupole_coupling_size_MHz": 22.7, "highest_NQR_line_MHz": 11.6}, "Ba3": {"Vzz_1e21_V_per_m2": -5.59, "asymmetry": 0.41, "isotope": "137Ba", "quadrupole_coupling_size_MHz": 31.9, "highest_NQR_line_MHz": 16.4}, "Cu": {"Vzz_1e21_V_per_m2": 3.43, "asymmetry": 0.84, "Vzz_axis": "at 57° to its shortest bond (to Ga)", "isotope": "63Cu", "quadrupole_coupling_size_MHz": 18.3, "highest_NQR_line_MHz": 10.1}, "Ga1": {"Vzz_1e21_V_per_m2": 3.6, "asymmetry": 0.52, "isotope": "69Ga", "quadrupole_coupling_size_MHz": 14.9, "highest_NQR_line_MHz": 7.77}, "Ga2": {"Vzz_1e21_V_per_m2": -5.51, "asymmetry": 0.92, "isotope": "69Ga", "quadrupole_coupling_size_MHz": 22.8, "highest_NQR_line_MHz": 12.9}, "Ga3": {"Vzz_1e21_V_per_m2": 7.41, "asymmetry": 0.16, "isotope": "69Ga", "quadrupole_coupling_size_MHz": 30.6, "highest_NQR_line_MHz": 15.4}}}, "structure": {"cell": {"a": 12.907, "b": 4.439, "c": 16.075, "beta": 109.34}, "sites": [["Ba", "4i", 0.0161, 0, 0.3904], ["Ba", "4i", 0.109, 0, 0.9238], ["Ba", "4i", 0.247, 0, 0.2377], ["Cu", "4i", 0.2892, 0, 0.6144], ["Ga", "4i", 0.2943, 0, 0.4608], ["Ga", "4i", 0.4033, 0, 0.9177], ["Ga", "4i", 0.4514, 0, 0.7637]], "relaxed_in": "r²SCAN", "starting_structure": "a calculated one from the Alexandria database"}, "ground_state": {"method": "r²SCAN", "program": "dft", "energy_above_hull_meV_per_atom": 88, "magnetic_order": "antiferromagnetic"}, "notes_on_the_results": {"notes": ["By Löwdin's projections in the DFT code, Cu's d orbitals hold 9.71 electrons, and dxy + dx²−y² − (dxz + dyz)/2 − dz² is −0.03, with z along the axis of Vzz. These counts move charge from anions to cations, so they compare only between sites with like neighbours, and to about 0.03 electron. A positive imbalance makes Vzz more positive, but uneven p orbitals, which aren't counted, often outweigh it.", "At Ba1, Ba2, Ba3, Ga1, Ga2 and Ga3, a coarser mesh of k-points may change the gradient by up to a quarter, or by 0.04 × 10²¹ V/m² where it is small.", "Where the asymmetry is near 1, Vzz's sign and axis say little.", "The remaining notes are on the crystal's structure and ground state.", "Only some starts reach its moments, and DFT often gives such a metal moments that the real one lacks, so this one's may not be real."]}, "run_times": {"this_property": ["r²SCAN single point with electric field gradients (28 atoms, 140 k-points, spin-polarised): 3.6 min on 16 vCPUs (Intel Xeon).", "r²SCAN single point with electric field gradients on a coarser k-mesh as a check (28 atoms, 72 k-points, spin-polarised): 61 s on 16 vCPUs (Intel Xeon).", "r²SCAN single point, 2 runs (28 atoms, 120 k-points, spin-polarised): 7.2 to 8.3 min each on 16 vCPUs (AMD EPYC).", "Together these used 5.4 vCPU-hours."]}}